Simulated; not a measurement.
{"formula": "Tm3Ni6Ga2", "space_group": "Im-3m", "property": "optical response and colour of a metal", "method": {"name": "r²SCAN", "program": "our DFT code", "known_error": "In our tests on 21 metals, its reflectance near 633 nm missed the measured one by 4 percentage points in the median, but by 19 to 28 in copper, TiN and AuAl₂, and in an earlier test by 38 in VN."}, "notes": ["The spectrum is that of independent particles, without local fields or spin–orbit coupling. The free electrons' damping isn't calculated, but taken as 0.1 eV. The transitions between bands are smeared by 0.1 eV, and their lifetimes, which would smooth peaks and dips, are left out.", "A reflectance is a flat surface's at normal incidence, and the colour is that of its mirror reflection in daylight. They and ε are means over polarisations. The film is free-standing and has that mean ε, and the sunlight is AM1.5G. The sphere is far smaller than the wavelength, and a value for a range is a mean over photon energy.", "The 4f electrons of Tm are held in the core, so every transition from or to them is missing.", "The lowest plasmon is taken as the first energy at which ε₁ rises through zero with an ε₂ under 2, or under 5 if that zero is sharp. The strongest peak of energy loss can lie far higher. Over 8 eV ε₁ often grazes zero, so the plasmon can be many eV wide, and another zero could have counted. Its energy hasn't been tested against measurement.", "The remaining notes are on the crystal's structure and ground state.", "Tm is calculated as trivalent, with its 4f electrons held in the core, so their moment and levels are left out. Its PAW file is pslibrary's, regenerated with an added f projector that was set by agreement with VASP."], "structure": {"cell": {"a": 8.746}, "sites": [["Tm", "12e", 0.2932, 0, 0], ["Ni", "24h", 0, 0.3366, 0.3366], ["Ga", "8c", 0.25, 0.25, 0.25]], "relaxed_in": "r²SCAN", "starting_structure": "a calculated one from the Materials Project"}, "values": {"unscreened_plasma_energy_of_free_electrons_eV": 2.29, "lowest_plasmon_eV": 14.78, "interband_onset_eV": null, "reflectance_percent": {"450 nm": 53, "550 nm": 66, "633 nm": 70, "650 nm": 70}, "permittivity_at_633_nm": {"ε1": -15, "ε2": 30}, "interband_ε2": {"0.5 eV": 88, "0.75 eV": 68, "1 eV": 35, "1.25 eV": 25, "1.5 eV": 27, "2 eV": 27, "3 eV": 10, "5 eV": 5.8}, "plasmonic_quality_−ε1/ε2_at_633_nm": 0.5, "colour_CIELAB": {"L*": 85, "a*": -2, "b*": 10, "C*": 11}, "sunlight_absorbed_by_an_opaque_piece_percent": 38, "daylight_through_a_10_nm_film_percent": 21, "absorption_of_a_small_sphere_in_water_um2_per_um3": {"400 to 700 nm": 18, "700 to 1350 nm": 4.4}, "mean_interband_ε2_from_800_to_2500_nm": 47}, "ground_state": {"method": "r²SCAN", "program": "our DFT code", "energy_above_hull_meV_per_atom": 0, "magnetic_order_without_4f_moments": "none"}, "notes_on_the_results": {"notes": ["The mean ε₁ first rises through zero at 0.34 eV, but with an ε₂ of 89 that is too damped to count as a plasmon. The lowest zero that is sharp, or has little loss, is the plasmon at 14.78 eV.", "Up to 8 eV, the mean ε₂ of the transitions between bands has local peaks of 44 at 1.8 eV, 7.0 at 5.2 eV and 4.7 at 7.0 eV. It is already over 1 at 0.3 eV, the lowest energy that is looked at, so no onset is given. A clear window, in which it stays under 1 just above the plasmon, is looked for only where the plasmon lies under 5 eV.", "Between 0.5 and 5 eV, a small sphere of it in water absorbs with its most prominent peak at 4.71 eV, where its cross-section for each volume is 83 μm² per μm³ and ε is −1.7 + 5.5i. The sphere's plasmon needs ε₁ near −3.5 and a small ε₂."]}, "run_times": {"this_property": ["Our DFT code, r²SCAN single point with independent-particle optics (22 atoms, 6×6×6 k-mesh, 360 bands, k·p interpolation between the k-points): 3.3 min on 4 vCPUs (AMD EPYC)."]}}